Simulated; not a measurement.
{"conductor": "TaAs (TaAs type)", "space_group": "I4_1md (109)", "shape": "a free-standing (001) film whose faces are the two unlike sides of one cut, with the upper ending in Ta", "atoms_in_the_bare_cut's_repeat": "Ta2As2", "cover_on_the_upper_face": "H", "nominal_thickness_nm_at_r²SCAN's_lattice": 0.59, "series": ["The (001) films of TaAs (TaAs type) whose faces are the two unlike sides of one cut, with the upper ending in Ta, with H on the upper face", "Covers on the 0.59 nm (001) film of TaAs (TaAs type) whose faces are the two unlike sides of one cut, with the upper ending in Ta"], "about": "The ballistic conductance counts the channels that are open along the current, with the atoms at rest. It's the most that this perfect periodic structure could pass, with ideal contacts, and isn't a resistivity: a real line conducts far less once it's longer than a mean free path, and roughness can scatter its surface's states most.", "method": "Plane-wave PAW DFT in VASP, in r²SCAN, PBEsol, RPBE and PBEsol+SOC, at 450 eV, with the datasets H, As and Ta_pv, about 13 Å of vacuum and no dipole correction. The structure is r²SCAN's, and in PBEsol and RPBE it's scaled evenly to that method's own bulk volume, without being relaxed again. PBEsol+SOC adds spin–orbit coupling to PBEsol's converged potential from a run with no spin, without further self-consistency. The self-consistent run, which gives the work function, has a Gaussian smearing of 0.06 eV, and k-points that span 60 Å or more. In its fixed potential we took the bands and their slopes at 3184 k-points in r²SCAN, on a mesh that is 4 times as fine near the Fermi level. Our own script then continued each level linearly across its cell of that mesh, found the chemical potential at 300 K, and averaged the number of open channels over the electrons' energies. The bulk's values are calculated likewise, along the same direction, with our tests' finer mesh and shorter step, which may still leave them a few per cent too high. The nominal thickness is that of a layer that holds the conductor's atoms at the bulk's mean volume for an atom. The adsorption energy is over the bare film and half of a molecule of H2, at 0 K and with no zero-point energy, so a negative one binds. 1 fΩ m² is 10⁻¹⁵ Ω m², and one quantum is 77.5 µS.", "structure_found_by": "It's a flat cut through the crystal. It keeps r²SCAN's bulk lattice along its plane, in the shortest repeat. PBEsol relaxed all its atoms, both as cut and from a shaken start with no symmetry. The shaken one ended no lower, to within 4 meV, so r²SCAN then relaxed the other. Longer repeats and other packings weren't searched, so it needn't be the lowest form, and a real film might reconstruct or break up. One H atom in each repeat was then set on the upper face at 6 places in turn, and the whole film was shaken and relaxed in PBEsol. Those ended up to 0.09 eV apart, and r²SCAN relaxed the lowest, in any symmetry that it nearly had and that cost it no energy. It did the same for the next that was over 0.02 eV higher, and this is the lower of the two. Other coverages, other orders and starts beneath the face weren't tried. The cover has one atom in each repeat of the bare film, or 8.4 per nm². It's perfectly ordered, so it changes the bands but scatters nothing. Its atoms lie 3.4 Å apart, in rows that are 3.4 Å apart and run at 0° to [010] and 90° to [100]. r²SCAN's relaxation has 0.1 eV of smearing, and k-points that span 40 Å or more. With those it also tried a start with parallel moments and one with mixed signs. The cell is 0.024 eV lower with moments, so it was relaxed again with them, and the other methods start from those. Each method's final run also started from larger moments, whose state is taken, with no further relaxation, if it's over 3 meV lower. Another magnetic order may be lower still. The bare film, with which it's compared, is magnetic.", "tests": "Our sums gave free electrons' exact conductance within 1% in one, two and three dimensions, but they can miscount at a node or a small gap, usually upwards, unless the mesh there is very fine. Several metals' bulk conductances are within about 1% of those that a second code, our DFT code, gave by another method, and CoSi's and CuAl2's within 3%. A finer mesh moved most tested bulks' by at most about 1%. In seven films, of Cu, Ru, Mo, NiAl, MoP, CoSi and NbAs, a cutoff of 600 eV, 5 Å more vacuum, denser k-points or a finer mesh for the bands moved r²SCAN's conductance by at most 1.1%, its excess energy by 0.4% and its work function by 0.03 eV (0.7%). ", "lab_check": "The conductance hasn't been checked against measurements. The work functions missed our check, on 24 clean faces of ten elements, in films of 1.5 nm or more, against Derry, Kern and Worth's recommended values (as arXiv:1902.07811 quotes them). On average r²SCAN's were 0.28 eV (5.9%) off, PBEsol's 0.20 eV (4.2%) and RPBE's 0.41 eV (8.7%), mostly too low, where our mark was 5%. Their changes between faces were 38 to 43% off, against a mark of 35%, though about 89% had the right sign.", "doubts": ["Some of these results are doubtful; see the notes after them."], "results": {"r²SCAN": {"ballistic_conductance_along": {"[010]": {"in_quanta_of_2e2_over_h_per_nm_of_width": 2.07, "per_area_of_the_cross_section_per_fOhm_m2": 0.274, "the_bulk's_per_fOhm_m2": 0.0381, "over_the_bulk's": 7.18, "over_the_bare_film's": 0.638, "quanta_with_the_chemical_potential_shifted_by_eV": {"-0.2": 3.37, "-0.1": 2.82, "+0.1": 2.05, "+0.2": 2.15}, "percent_in_the_up_spin": 42, "conductivity_over_the_bulk's_if_all_states_had_one_lifetime": 4.85}, "[100]": {"in_quanta_of_2e2_over_h_per_nm_of_width": 2.73, "per_area_of_the_cross_section_per_fOhm_m2": 0.361, "the_bulk's_per_fOhm_m2": 0.0381, "over_the_bulk's": 9.49, "over_the_bare_film's": 0.616, "quanta_with_the_chemical_potential_shifted_by_eV": {"-0.2": 3.53, "-0.1": 3.08, "+0.1": 2.89, "+0.2": 3.38}, "percent_in_the_up_spin": 54, "conductivity_over_the_bulk's_if_all_states_had_one_lifetime": 7.23}}, "density_of_states_at_the_chemical_potential_per_eV_and_atom_of_the_conductor": 0.349, "the_bulk's_density_of_states": 0.0314, "mean_of_the_two_faces'_work_functions_eV": 5.23, "adsorption_energy_eV_per_atom": -1.02, "moments_in_the_atoms'_spheres_muB": {"least": -0.01, "most": 0.34, "sum": 0.4}}, "PBEsol": {"lengths_scaled_by": 0.994, "ballistic_conductance_along": {"[010]": {"in_quanta_of_2e2_over_h_per_nm_of_width": 3.12, "per_area_of_the_cross_section_per_fOhm_m2": 0.415, "the_bulk's_per_fOhm_m2": 0.0376, "over_the_bulk's": 11.0, "over_the_bare_film's": 0.9, "quanta_with_the_chemical_potential_shifted_by_eV": {"-0.2": 3.41, "-0.1": 2.63, "+0.1": 3.23, "+0.2": 2.07}, "percent_in_the_up_spin": 56, "conductivity_over_the_bulk's_if_all_states_had_one_lifetime": 5.11}, "[100]": {"in_quanta_of_2e2_over_h_per_nm_of_width": 4.76, "per_area_of_the_cross_section_per_fOhm_m2": 0.633, "the_bulk's_per_fOhm_m2": 0.0376, "over_the_bulk's": 16.8, "over_the_bare_film's": 0.99, "quanta_with_the_chemical_potential_shifted_by_eV": {"-0.2": 4.51, "-0.1": 5.03, "+0.1": 3.88, "+0.2": 3.01}, "percent_in_the_up_spin": 48, "conductivity_over_the_bulk's_if_all_states_had_one_lifetime": 10.8}}, "density_of_states_at_the_chemical_potential_per_eV_and_atom_of_the_conductor": 0.881, "the_bulk's_density_of_states": 0.0321, "mean_of_the_two_faces'_work_functions_eV": 5.14, "adsorption_energy_eV_per_atom": -1.14, "moments_in_the_atoms'_spheres_muB": {"least": 0.0, "most": 0.06, "sum": 0.08}}, "RPBE": {"lengths_scaled_by": 1.0099, "ballistic_conductance_along": {"[010]": {"in_quanta_of_2e2_over_h_per_nm_of_width": 3.02, "per_area_of_the_cross_section_per_fOhm_m2": 0.396, "the_bulk's_per_fOhm_m2": 0.0378, "over_the_bulk's": 10.5, "over_the_bare_film's": 0.903, "quanta_with_the_chemical_potential_shifted_by_eV": {"-0.2": 2.99, "-0.1": 3.1, "+0.1": 2.52, "+0.2": 2.15}, "percent_in_the_up_spin": 55, "conductivity_over_the_bulk's_if_all_states_had_one_lifetime": 5.56}, "[100]": {"in_quanta_of_2e2_over_h_per_nm_of_width": 4.28, "per_area_of_the_cross_section_per_fOhm_m2": 0.561, "the_bulk's_per_fOhm_m2": 0.0378, "over_the_bulk's": 14.9, "over_the_bare_film's": 0.929, "quanta_with_the_chemical_potential_shifted_by_eV": {"-0.2": 4.22, "-0.1": 4.24, "+0.1": 4.07, "+0.2": 3.26}, "percent_in_the_up_spin": 46, "conductivity_over_the_bulk's_if_all_states_had_one_lifetime": 10.2}}, "density_of_states_at_the_chemical_potential_per_eV_and_atom_of_the_conductor": 0.794, "the_bulk's_density_of_states": 0.0355, "mean_of_the_two_faces'_work_functions_eV": 4.98, "adsorption_energy_eV_per_atom": -0.84, "moments_in_the_atoms'_spheres_muB": {"least": 0.0, "most": 0.17, "sum": 0.21}}, "PBEsol+SOC": {"lengths_scaled_by": 0.994, "ballistic_conductance_along": {"[010]": {"in_quanta_of_2e2_over_h_per_nm_of_width": 3.38, "per_area_of_the_cross_section_per_fOhm_m2": 0.45, "the_bulk's_per_fOhm_m2": 0.0291, "over_the_bulk's": 15.5, "quanta_with_the_chemical_potential_shifted_by_eV": {"-0.2": 3.05, "-0.1": 3.22, "+0.1": 3.16, "+0.2": 2.08}, "conductivity_over_the_bulk's_if_all_states_had_one_lifetime": 10.1}, "[100]": {"in_quanta_of_2e2_over_h_per_nm_of_width": 4.76, "per_area_of_the_cross_section_per_fOhm_m2": 0.633, "the_bulk's_per_fOhm_m2": 0.0291, "over_the_bulk's": 21.8, "quanta_with_the_chemical_potential_shifted_by_eV": {"-0.2": 3.89, "-0.1": 4.87, "+0.1": 3.93, "+0.2": 2.95}, "conductivity_over_the_bulk's_if_all_states_had_one_lifetime": 18.5}}, "density_of_states_at_the_chemical_potential_per_eV_and_atom_of_the_conductor": 0.964, "the_bulk's_density_of_states": 0.038}}, "agreement_on_the_conductance_per_area": {"[010]": {"range_across_methods_as_percent_of_their_mean": 46, "it_is": "above the bulk's in every method"}, "[100]": {"range_across_methods_as_percent_of_their_mean": 50, "it_is": "above the bulk's in every method"}}, "inside_the_film": {"about": "In r²SCAN. The shares of the conductance along [010] weigh each state by its projections on the atoms' spheres, which favour d orbitals.", "layers": 4, "spacings_of_the_top_layers_in_the_bulk_and_here_A": [[0.968, 0.95], [1.962, 1.958], [0.968, 1.058]], "the_cover": {"atoms_per_nm2": 8.4, "height_over_the_conductor's_highest_atom_A": 1.15, "bonds_within_1.25_times_its_shortest_A": {"Ta": [2.07, 2.07]}, "percent_of_the_conductance": 0.3}, "percent_of_the_conductance_by_layer_from_the_top": [["Ta", 52.7], ["As", 6.8], ["Ta", 26.3], ["As", 13.9]]}, "structure_in_r²SCAN": {"repeat_A": [[3.4446, 0.0, 0.0], [0.0, 3.4446, 0.0]], "currents'_directions": {"[010]": [1.0, 0.0, 0.0], "[100]": [0.0, -1.0, 0.0]}, "atoms_A": [["As", 1.739, 0.063, 7.106], ["Ta", 0.017, 1.785, 8.164], ["As", 1.739, 1.785, 10.122], ["Ta", 0.017, 0.063, 11.072], ["H", 1.739, 0.063, 12.218]], "their_moments_muB": [0.05, 0.03, -0.01, 0.35, 0.0]}, "notes_on_the_results": {"doubts": ["It has moments in r²SCAN, unlike the bulk in these runs. r²SCAN tends to overestimate a metal's moments, so they may be too large or spurious.", "The methods differ by over half on the largest moment, which is part of their spread.", "PBEsol's state has some spin, which PBEsol+SOC leaves out, so their difference needn't have the size, or even the sign, of spin–orbit coupling's own effect."]}, "run_times": ["r²SCAN relaxation of a bulk crystal, in VASP, 2 runs (4 atoms): 40 to 210 s each on 16 vCPUs (AMD EPYC, Intel Xeon).", "r²SCAN bands of a bulk crystal, in VASP (4 atoms): 4,502 s on 32 vCPUs (Intel Xeon).", "PBEsol relaxation of a bulk crystal, in VASP, 2 runs (4 atoms): 20 to 116 s each on 16 vCPUs (AMD EPYC).", "PBEsol bands of a bulk crystal, in VASP (4 atoms): 2,964 s on 32 vCPUs (AMD EPYC).", "RPBE relaxation of a bulk crystal, in VASP, 2 runs (4 atoms): 23 to 119 s each on 16 vCPUs (AMD EPYC).", "RPBE bands of a bulk crystal, in VASP (4 atoms): 3,345 s on 32 vCPUs (AMD EPYC).", "PBEsol bands with spin–orbit coupling of a bulk crystal, in VASP (4 atoms): 20,873 s on 32 vCPUs (Intel Xeon).", "PBEsol relaxation of a film, in VASP, 10 runs (4 to 5 atoms): 29 to 501 s each on 16 vCPUs (AMD EPYC, Intel Xeon).", "r²SCAN relaxation of a film, in VASP, 6 runs (4 to 5 atoms): 162 to 542 s each on 16 vCPUs (AMD EPYC, Intel Xeon).", "r²SCAN single point of a film, in VASP, 9 runs (4 to 5 atoms): 151 to 451 s each on 16 vCPUs (AMD EPYC, Intel Xeon).", "r²SCAN bands of a film, in VASP, 2 runs (4 to 5 atoms): 5,814 to 7,640 s each on 16 vCPUs (AMD EPYC).", "r²SCAN single point of a bulk crystal, in VASP (4 atoms): 140 s on 16 vCPUs (AMD EPYC).", "PBEsol bands of a film, in VASP, 2 runs (4 to 5 atoms): 1,852 to 2,313 s each on 16 vCPUs (AMD EPYC, Intel Xeon).", "PBEsol single point of a film, in VASP, 3 runs (4 to 5 atoms): 88 to 110 s each on 16 vCPUs (AMD EPYC, Intel Xeon).", "PBEsol single point of a bulk crystal, in VASP (4 atoms): 45 s on 16 vCPUs (Intel Xeon).", "RPBE bands of a film, in VASP, 2 runs (4 to 5 atoms): 1,281 to 2,417 s each on 16 vCPUs (AMD EPYC).", "RPBE single point of a film, in VASP, 3 runs (4 to 5 atoms): 121 to 153 s each on 16 vCPUs (AMD EPYC, Intel Xeon).", "RPBE single point of a bulk crystal, in VASP (4 atoms): 52 s on 16 vCPUs (AMD EPYC).", "PBEsol relaxation of a film, in VASP, which ended unfinished (5 atoms): 846 s on 16 vCPUs (AMD EPYC).", "r²SCAN relaxation of a molecule, in VASP, 2 runs (2 atoms): 26 to 31 s each on 16 vCPUs (AMD EPYC).", "r²SCAN single point of a molecule, in VASP (2 atoms): 12 s on 16 vCPUs (AMD EPYC).", "PBEsol relaxation of a molecule, in VASP, 2 runs (2 atoms): 6 to 11 s each on 16 vCPUs (AMD EPYC, Intel Xeon).", "PBEsol single point of a molecule, in VASP (2 atoms): 7 s on 16 vCPUs (AMD EPYC).", "RPBE relaxation of a molecule, in VASP, 2 runs (2 atoms): 6 to 25 s each on 16 vCPUs (AMD EPYC).", "RPBE single point of a molecule, in VASP (2 atoms): 8 s on 16 vCPUs (AMD EPYC).", "PBEsol bands with spin–orbit coupling of a film, in VASP (5 atoms): 3,994 s on 16 vCPUs (AMD EPYC)."]}